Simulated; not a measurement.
{"series": "Core levels of the products of the adsorption of MgCp2 on bare silicides and aluminides", "what_changes": "the compound", "about": "These values are gathered from the members' own records, and the series may have further members that aren't given here. A pair of members is compared in the methods that have both. The methods disagree on it if two put it in opposite orders, each by more than any stated margin, and it's otherwise too close to tell if one is within that margin. Signs are counted likewise. A percentage is null where the mean size is within the margin. Agreement between methods doesn't show that they're right.", "quantities": [{"quantity": "Mg 2p3/2 binding energy from the Fermi level, in eV", "methods_and_checks": ["Plane-wave PAW DFT in VASP 6.6.1, as the difference of total energies with and without a core hole, corrected on a surface for the hole's periodic images. Each functional takes the same structure, which r²SCAN+rVV10 in our DFT code relaxed, mostly from a learned potential's proposal. Each element's binding energies are tied to one measured line, so the functionals' agreement on their size shows little, and it's their changes between members that test them. The runs have a frozen core, and on our test molecules r²SCAN's 2p shifts of Al, Si, P and S were on average 6 to 7% larger than all-electron PySCF's, by up to 0.6 eV, and some metals' were off by as large a share or more. A small shift whose initial- and final-state parts nearly cancel can be off by a larger one. A member with unlike atoms of an element gives the sort that its note names. Unless the quantity names an element, that atom can be of another element from one member to the next, as the one that binds comes first. Outside metals each face has its own zero, its vacuum level, so a change of binding energy between faces includes that of their potentials, and spectra wouldn't show it as it stands. Members can differ in their site and coverage, and their own records have the known errors."], "members": [{"member": "bare NiSi(010), in the setting Pnma, whose b is the shortest axis", "note": "2p3/2 of Mg in C5H5Mg, bonded to 5 C, and to 2 Ni of the surface; its sort is unchecked against measurements", "r²SCAN": 50.13, "RPBE": 50.09, "PBEsol": 49.99}, {"member": "bare RuAl(110)", "note": "2p3/2 of Mg in C5H5Mg, bonded to 5 C, and to 2 Ru and Al of the surface; its sort is unchecked against measurements", "r²SCAN": 49.57, "RPBE": 49.57, "PBEsol": 49.48}], "agreement": {"margin": 0.1, "all methods": {"on_each_member's_sign": {"agree": 2, "disagree": 0}, "on_each_pair's_order": {"agree": 1, "disagree": 0}}, "RPBE against r²SCAN": {"on_each_member's_sign": {"agree": 2, "disagree": 0}, "on_each_pair's_order": {"agree": 1, "disagree": 0}, "mean_difference": -0.02, "mean_absolute_difference_as_percent_of_the_mean_size": 0.0, "mean_absolute_difference_in_changes_between_members_as_percent_of_their_mean_size": 7.1}, "PBEsol against r²SCAN": {"on_each_member's_sign": {"agree": 2, "disagree": 0}, "on_each_pair's_order": {"agree": 1, "disagree": 0}, "mean_difference": -0.115, "mean_absolute_difference_as_percent_of_the_mean_size": 0.2, "mean_absolute_difference_in_changes_between_members_as_percent_of_their_mean_size": 8.9}}}, {"quantity": "shift from free MgCp2's Mg bonded to 10 C, in eV", "methods_and_checks": ["Plane-wave PAW DFT in VASP 6.6.1, as the difference of total energies with and without a core hole, corrected on a surface for the hole's periodic images. Each functional takes the same structure, which r²SCAN+rVV10 in our DFT code relaxed, mostly from a learned potential's proposal. Each element's binding energies are tied to one measured line, so the functionals' agreement on their size shows little, and it's their changes between members that test them. The runs have a frozen core, and on our test molecules r²SCAN's 2p shifts of Al, Si, P and S were on average 6 to 7% larger than all-electron PySCF's, by up to 0.6 eV, and some metals' were off by as large a share or more. A small shift whose initial- and final-state parts nearly cancel can be off by a larger one. A member with unlike atoms of an element gives the sort that its note names. Unless the quantity names an element, that atom can be of another element from one member to the next, as the one that binds comes first. Outside metals each face has its own zero, its vacuum level, so a change of binding energy between faces includes that of their potentials, and spectra wouldn't show it as it stands. Members can differ in their site and coverage, and their own records have the known errors."], "members": [{"member": "bare NiSi(010), in the setting Pnma, whose b is the shortest axis", "note": "2p3/2 of Mg in C5H5Mg, bonded to 5 C, and to 2 Ni of the surface; counted from free MgCp2's Mg bonded to 10 C; its sort is unchecked against measurements", "r²SCAN": -1.81, "RPBE": -1.9, "PBEsol": -1.78}, {"member": "bare RuAl(110)", "note": "2p3/2 of Mg in C5H5Mg, bonded to 5 C, and to 2 Ru and Al of the surface; counted from free MgCp2's Mg bonded to 10 C; its sort is unchecked against measurements", "r²SCAN": -2.35, "RPBE": -2.38, "PBEsol": -2.22}], "agreement": {"margin": 0.1, "all methods": {"on_each_member's_sign": {"agree": 2, "disagree": 0}, "on_each_pair's_order": {"agree": 1, "disagree": 0}}, "RPBE against r²SCAN": {"on_each_member's_sign": {"agree": 2, "disagree": 0}, "on_each_pair's_order": {"agree": 1, "disagree": 0}, "mean_difference": -0.06, "mean_absolute_difference_as_percent_of_the_mean_size": 2.9, "mean_absolute_difference_in_changes_between_members_as_percent_of_their_mean_size": 11.1}, "PBEsol against r²SCAN": {"on_each_member's_sign": {"agree": 2, "disagree": 0}, "on_each_pair's_order": {"agree": 1, "disagree": 0}, "mean_difference": 0.08, "mean_absolute_difference_as_percent_of_the_mean_size": 3.8, "mean_absolute_difference_in_changes_between_members_as_percent_of_their_mean_size": 18.5}}}, {"quantity": "C 1s binding energy from the Fermi level, in eV", "methods_and_checks": ["Plane-wave PAW DFT in VASP 6.6.1, as the difference of total energies with and without a core hole, corrected on a surface for the hole's periodic images. Each functional takes the same structure, which r²SCAN+rVV10 in our DFT code relaxed, mostly from a learned potential's proposal. Each element's binding energies are tied to one measured line, so the functionals' agreement on their size shows little, and it's their changes between members that test them. The runs have a frozen core, and on our test molecules r²SCAN's 2p shifts of Al, Si, P and S were on average 6 to 7% larger than all-electron PySCF's, by up to 0.6 eV, and some metals' were off by as large a share or more. A small shift whose initial- and final-state parts nearly cancel can be off by a larger one. A member with unlike atoms of an element gives the sort that its note names. Unless the quantity names an element, that atom can be of another element from one member to the next, as the one that binds comes first. Outside metals each face has its own zero, its vacuum level, so a change of binding energy between faces includes that of their potentials, and spectra wouldn't show it as it stands. Members can differ in their site and coverage, and their own records have the known errors."], "members": [{"member": "bare NiSi(010), in the setting Pnma, whose b is the shortest axis", "note": "1s of C in C5H5, bonded to H and 2 C, and to Si of the surface; its sort is unchecked against measurements", "r²SCAN": 284.33, "RPBE": 284.35, "PBEsol": 284.43}, {"member": "bare RuAl(110)", "note": "1s of C in C5H5, bonded to H and 2 C, and to Ru of the surface; its sort is unchecked against measurements", "r²SCAN": 284.33, "RPBE": 284.34, "PBEsol": 284.43}], "agreement": {"margin": 0.1, "all methods": {"on_each_member's_sign": {"agree": 2, "disagree": 0}, "on_each_pair's_order": {"agree": 0, "disagree": 0, "too_close_to_tell": 1}}, "RPBE against r²SCAN": {"on_each_member's_sign": {"agree": 2, "disagree": 0}, "on_each_pair's_order": {"agree": 0, "disagree": 0, "too_close_to_tell": 1}, "mean_difference": 0.015, "mean_absolute_difference_as_percent_of_the_mean_size": 0.0, "mean_absolute_difference_in_changes_between_members_as_percent_of_their_mean_size": null}, "PBEsol against r²SCAN": {"on_each_member's_sign": {"agree": 2, "disagree": 0}, "on_each_pair's_order": {"agree": 0, "disagree": 0, "too_close_to_tell": 1}, "mean_difference": 0.1, "mean_absolute_difference_as_percent_of_the_mean_size": 0.0, "mean_absolute_difference_in_changes_between_members_as_percent_of_their_mean_size": null}}}, {"quantity": "shift from free MgCp2's C bonded to H, 2 C and Mg, in eV", "methods_and_checks": ["Plane-wave PAW DFT in VASP 6.6.1, as the difference of total energies with and without a core hole, corrected on a surface for the hole's periodic images. Each functional takes the same structure, which r²SCAN+rVV10 in our DFT code relaxed, mostly from a learned potential's proposal. Each element's binding energies are tied to one measured line, so the functionals' agreement on their size shows little, and it's their changes between members that test them. The runs have a frozen core, and on our test molecules r²SCAN's 2p shifts of Al, Si, P and S were on average 6 to 7% larger than all-electron PySCF's, by up to 0.6 eV, and some metals' were off by as large a share or more. A small shift whose initial- and final-state parts nearly cancel can be off by a larger one. A member with unlike atoms of an element gives the sort that its note names. Unless the quantity names an element, that atom can be of another element from one member to the next, as the one that binds comes first. Outside metals each face has its own zero, its vacuum level, so a change of binding energy between faces includes that of their potentials, and spectra wouldn't show it as it stands. Members can differ in their site and coverage, and their own records have the known errors."], "members": [{"member": "bare NiSi(010), in the setting Pnma, whose b is the shortest axis", "note": "1s of C in C5H5, bonded to H and 2 C, and to Si of the surface; counted from free MgCp2's C bonded to H, 2 C and Mg; its sort is unchecked against measurements", "r²SCAN": -0.92, "RPBE": -1.01, "PBEsol": -0.92}, {"member": "bare RuAl(110)", "note": "1s of C in C5H5, bonded to H and 2 C, and to Ru of the surface; counted from free MgCp2's C bonded to H, 2 C and Mg; its sort is unchecked against measurements", "r²SCAN": -0.9, "RPBE": -0.97, "PBEsol": -0.85}], "agreement": {"margin": 0.1, "all methods": {"on_each_member's_sign": {"agree": 2, "disagree": 0}, "on_each_pair's_order": {"agree": 0, "disagree": 0, "too_close_to_tell": 1}}, "RPBE against r²SCAN": {"on_each_member's_sign": {"agree": 2, "disagree": 0}, "on_each_pair's_order": {"agree": 0, "disagree": 0, "too_close_to_tell": 1}, "mean_difference": -0.08, "mean_absolute_difference_as_percent_of_the_mean_size": 8.8, "mean_absolute_difference_in_changes_between_members_as_percent_of_their_mean_size": null}, "PBEsol against r²SCAN": {"on_each_member's_sign": {"agree": 2, "disagree": 0}, "on_each_pair's_order": {"agree": 0, "disagree": 0, "too_close_to_tell": 1}, "mean_difference": 0.025, "mean_absolute_difference_as_percent_of_the_mean_size": 2.7, "mean_absolute_difference_in_changes_between_members_as_percent_of_their_mean_size": null}}}, {"quantity": "shift from the substrate's own line, of a surface atom that the species has changed, in eV", "methods_and_checks": ["Plane-wave PAW DFT in VASP 6.6.1, as the difference of total energies with and without a core hole, corrected on a surface for the hole's periodic images. Each functional takes the same structure, which r²SCAN+rVV10 in our DFT code relaxed, mostly from a learned potential's proposal. Each element's binding energies are tied to one measured line, so the functionals' agreement on their size shows little, and it's their changes between members that test them. The runs have a frozen core, and on our test molecules r²SCAN's 2p shifts of Al, Si, P and S were on average 6 to 7% larger than all-electron PySCF's, by up to 0.6 eV, and some metals' were off by as large a share or more. A small shift whose initial- and final-state parts nearly cancel can be off by a larger one. A member with unlike atoms of an element gives the sort that its note names. Unless the quantity names an element, that atom can be of another element from one member to the next, as the one that binds comes first. Outside metals each face has its own zero, its vacuum level, so a change of binding energy between faces includes that of their potentials, and spectra wouldn't show it as it stands. Members can differ in their site and coverage, and their own records have the known errors."], "members": [{"member": "bare NiSi(010), in the setting Pnma, whose b is the shortest axis", "note": "2p3/2 of surface Ni bonded to 4 Si, and to 2 C of the species; its sort is unchecked against measurements", "r²SCAN": -0.63, "RPBE": -0.61, "PBEsol": -0.59}, {"member": "bare RuAl(110)", "note": "3d5/2 of surface Ru bonded to 6 Al and 4 Ru, and to 3 C of the species; its sort is unchecked against measurements", "r²SCAN": 0.64, "RPBE": 0.62, "PBEsol": 0.6}], "agreement": {"margin": 0.1, "all methods": {"on_each_member's_sign": {"agree": 2, "disagree": 0}, "on_each_pair's_order": {"agree": 1, "disagree": 0}}, "RPBE against r²SCAN": {"on_each_member's_sign": {"agree": 2, "disagree": 0}, "on_each_pair's_order": {"agree": 1, "disagree": 0}, "mean_difference": 0.0, "mean_absolute_difference_as_percent_of_the_mean_size": 3.1, "mean_absolute_difference_in_changes_between_members_as_percent_of_their_mean_size": 3.1}, "PBEsol against r²SCAN": {"on_each_member's_sign": {"agree": 2, "disagree": 0}, "on_each_pair's_order": {"agree": 1, "disagree": 0}, "mean_difference": 0.0, "mean_absolute_difference_as_percent_of_the_mean_size": 6.3, "mean_absolute_difference_in_changes_between_members_as_percent_of_their_mean_size": 6.3}}}]}